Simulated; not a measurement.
{"material": "amorphous SiO₂/largely crystalline HfO₂ with an oxide layer of 75% Be and 25% Ca", "family": "dipole layers between amorphous silica and largely crystalline hafnia", "design": {"dopant": "Be", "codopant": "Ca", "share": 25}, "added_cations_1e14_per_cm2": {"Be": 5.44, "Ca": 1.81}, "method": "Learned potentials made this structure. NEP89 quenched the two films, and PET-MAD relaxed them, and then, with every mass set to 25 u, melted the middle of the stack at 5000 K, held it at 3200 K for 4.5 ps, cooled it to 1400 K in 9 ps and then to 100 K, and relaxed it. r²SCAN at 500 eV (PAW, Γ point, dipole correction) then relaxed it for up to 12 steps, towards 0.12 eV/Å. Atoms tagged 0 stayed where the potentials put them, and those tagged 2 moved as one body. The undoped stacks' and crystalline oxides' values were calculated beforehand in the DFT code, with the same PAW files. A threshold shift is the vacuum step of a blank, which is the same stack with a layer of HfO₂, less this stack's.", "check_against_measurements": "This method missed its check: for six elements, differences between mean shifts were 0.32 V off, where 0.25 was allowed and predicting no change gives 0.44. That supports a large change's direction, and not its size. The other quantities are unchecked. No measured shift was compared for Be. No measured shift was compared for Ca.", "limits": "There is no silicon channel, gate metal or fixed charge, and the layer was put at the interface by hand. The potentials have no explicit long-range electrostatics. PET-MAD's energies favour large dipoles more than r²SCAN's do, so it probably exaggerates differences between layers. The slab's free faces can set its gap. The melt's height is fixed by an assumed volume for each oxide, which the added thickness mostly repeats.", "note": "This is one small glass. Its step scatters from glass to glass by 0.6 to 1.2 V, depending on the layer, so only the mean of many is a prediction. A state's shares are as the DFT code divides it among the atoms, and another division would give other shares.", "zero_of_the_shifts": "The blank only adds HfO₂ to HfO₂, which should shift nothing, yet its vacuum step lies 0.26 ± 0.05 V from that of the stack with no layer, for an unknown cause. So the zero of these shifts is unsure by about that much, and those from the blank were mostly more negative than the measured ones. This layer's mean shift is negative from the blank and positive from the stack with no layer, so the calculation doesn't show which way it moves a threshold.", "threshold_shift_of_all_cells_V": {"mean": -0.222, "standard_error": 0.069, "cells": 128, "mean_from_the_stack_with_no_layer": 0.042}, "r2SCAN": {"vacuum_step_hafnia_less_silica_eV": -0.738, "slab_gap_eV": 4.115, "highest_filled_state_shares": {"O": 0.95, "Si": 0.0, "Hf": 0.05, "Be": 0.0, "Ca": 0.0}, "lowest_empty_state_shares": {"O": 0.54, "Si": 0.03, "Hf": 0.33, "Be": 0.04, "Ca": 0.05}, "threshold_shift_V": -1.261, "largest_force_left_eV_per_angstrom": 0.098, "dopants": {"Be": {"effective_coordination_number": 2.97, "oxygen_bond_angstrom": 1.542, "share_of_its_oxygens_on_Si": 0.53, "share_of_its_oxygens_on_Hf": 0.59}, "Ca": {"effective_coordination_number": 4.82, "oxygen_bond_angstrom": 2.371, "share_of_its_oxygens_on_Si": 0.7, "share_of_its_oxygens_on_Hf": 0.5}}, "Si_O_Si_bridges": 42, "oxygens_on_one_Si": 12, "O_O_bonds": 0}, "HSE06_on_that_structure": {"vacuum_step_hafnia_less_silica_eV": -0.764, "slab_gap_eV": 5.118}, "structure_from_the_learned_potentials": {"cell_angstrom": [10.5, 10.5, 28.0], "elements": "O O O O Si O O Si O O O Si O O Si O O Si O O O O O O O O O O Si O Si O Si O O Si O Si O O O O Si O Si O O Si O O Si Si Si O O Si O O O O O Si Si O Si Si O Si Si Si O O O O O O O O O O O Hf Hf O Hf Hf O O O O O O O O O O O O O Hf O Hf O Hf O O O Hf O O O O Hf O O O O O Hf O Hf O Hf Hf Hf Hf Hf Hf Hf Hf O O O Hf Hf O O Hf O O O Hf O Hf O Be O O O Ca Be Be O Be O Ca Be Be O O", "tags": "1011110101001111001100110100100110001000100101010101011100000001010010011121111122212121112221212222221212111222111122121121111121221222222211121111111111111111", "positions_angstrom": [[0.983, 1.667, 10.169], [8.316, 8.392, 5.519], [3.058, 5.298, 12.229], [0.82, 0.197, 15.281], [1.514, 2.095, 11.641], [10.408, 7.911, 11.815], [6.318, 6.711, 5.341], [4.612, 2.32, 11.606], [1.421, 1.264, 5.595], [6.151, 9.542, 10.558], [6.534, 1.057, 6.02], [5.37, 5.598, 6.032], [3.736, 9.948, 10.162], [4.295, 5.41, 9.855], [7.561, 9.148, 11.266], [0.481, 3.235, 12.161], [9.181, 1.003, 5.661], [1.27, 0.757, 8.892], [7.932, 10.145, 12.467], [8.322, 3.291, 12.672], [0.269, 9.429, 5.795], [5.67, 9.144, 5.827], [7.832, 7.59, 11.813], [3.166, 7.575, 8.924], [2.613, 5.385, 7.636], [5.247, 3.813, 11.676], [7.86, 4.992, 8.197], [8.038, 2.604, 7.377], [4.51, 5.27, 11.483], [3.978, 0.631, 5.796], [2.709, 4.539, 6.251], [9.241, 6.402, 9.839], [2.656, 8.766, 9.916], [3.137, 3.019, 6.549], [5.168, 0.045, 8.093], [8.206, 8.943, 8.42], [1.375, 9.668, 9.432], [0.126, 0.5, 6.178], [1.202, 4.577, 5.659], [2.591, 0.856, 7.965], [3.012, 2.603, 11.41], [9.595, 8.329, 7.841], [6.825, 8.054, 6.102], [2.532, 8.194, 11.442], [2.78, 1.459, 6.464], [5.249, 1.55, 10.307], [8.992, 4.563, 5.857], [9.302, 6.912, 11.355], [10.44, 6.802, 5.867], [4.836, 1.498, 12.946], [10.389, 5.257, 6.34], [1.837, 10.468, 14.056], [3.793, 6.082, 8.476], [1.584, 0.901, 12.755], [9.364, 3.812, 10.189], [7.398, 10.409, 14.016], [3.939, 5.173, 5.364], [8.042, 10.459, 7.854], [7.034, 8.044, 7.731], [0.086, 0.824, 7.791], [4.993, 6.322, 7.433], [9.786, 8.22, 6.226], [7.77, 4.099, 6.847], [8.534, 9.132, 9.982], [9.235, 4.966, 9.066], [5.139, 0.044, 9.719], [6.305, 4.276, 6.189], [5.329, 0.082, 6.47], [9.516, 3.888, 11.826], [7.97, 1.132, 6.742], [10.423, 5.112, 7.974], [3.371, 0.001, 14.666], [0.712, 4.987, 14.504], [9.805, 1.777, 16.595], [5.75, 7.013, 22.605], [9.858, 6.97, 19.019], [4.996, 3.499, 18.958], [9.867, 3.75, 18.999], [9.326, 6.837, 14.777], [4.798, 5.479, 16.822], [8.512, 1.762, 20.843], [1.792, 8.758, 22.231], [4.379, 0.01, 21.132], [6.933, 7.14, 18.264], [9.626, 3.512, 21.132], [8.891, 3.404, 17.373], [5.79, 5.256, 20.649], [9.881, 5.06, 16.774], [7.305, 1.462, 14.414], [9.619, 8.864, 17.027], [8.192, 7.008, 22.657], [2.94, 0.009, 22.656], [3.263, 5.26, 20.844], [1.879, 10.06, 17.972], [0.499, 7.011, 22.603], [3.432, 3.692, 15.258], [5.75, 3.509, 22.607], [0.542, 8.758, 20.646], [2.94, 3.509, 22.659], [1.792, 5.259, 22.231], [8.191, 0.009, 22.656], [7.044, 8.758, 22.233], [1.892, 7.037, 18.693], [1.792, 1.757, 22.232], [2.114, 1.986, 16.745], [0.54, 5.26, 20.645], [2.134, 4.856, 17.253], [0.538, 8.654, 18.481], [4.968, 1.811, 16.726], [3.263, 1.761, 20.843], [8.514, 8.759, 20.842], [8.512, 5.26, 20.841], [5.683, 8.627, 18.483], [8.485, 9.762, 15.05], [4.468, 6.916, 18.96], [6.999, 4.179, 17.247], [8.191, 3.511, 22.659], [5.79, 1.751, 20.649], [3.096, 6.864, 17.05], [0.54, 1.75, 20.647], [5.918, 5.458, 18.539], [9.684, 10.316, 18.989], [7.043, 1.758, 22.233], [5.869, 1.71, 18.567], [5.356, 3.71, 15.975], [0.55, 5.447, 18.518], [3.4, 0.214, 17.058], [2.551, 5.096, 14.121], [4.377, 3.511, 21.136], [8.666, 0.122, 17.324], [2.94, 7.009, 22.657], [5.791, 8.757, 20.649], [7.796, 1.874, 18.197], [9.629, 0.01, 21.13], [7.043, 5.259, 22.234], [3.263, 8.759, 20.842], [0.5, 3.511, 22.601], [4.378, 7.011, 21.132], [5.75, 0.01, 22.605], [0.499, 0.01, 22.603], [6.524, 3.976, 14.454], [10.262, 8.492, 15.191], [4.506, 0.146, 18.88], [9.628, 7.01, 21.13], [1.394, 8.93, 13.667], [2.462, 3.49, 16.558], [3.291, 6.718, 14.901], [1.257, 7.75, 16.378], [5.859, 9.77, 14.041], [7.38, 5.829, 13.43], [7.348, 2.815, 13.745], [0.771, 1.387, 16.295], [5.4, 6.368, 12.271], [10.158, 5.651, 15.352], [9.388, 5.502, 12.206], [4.171, 8.015, 13.227], [1.247, 8.336, 12.219], [4.773, 0.385, 13.934], [4.193, 8.724, 17.011], [6.785, 10.126, 17.755]]}, "structure_after_r2SCAN": {"cell_angstrom": [10.5, 10.5, 28.0], "elements": "O O O O Si O O Si O O O Si O O Si O O Si O O O O O O O O O O Si O Si O Si O O Si O Si O O O O Si O Si O O Si O O Si Si Si O O Si O O O O O Si Si O Si Si O Si Si Si O O O O O O O O O O O Hf Hf O Hf Hf O O O O O O O O O O O O O Hf O Hf O Hf O O O Hf O O O O Hf O O O O O Hf O Hf O Hf Hf Hf Hf Hf Hf Hf Hf O O O Hf Hf O O Hf O O O Hf O Hf O Be O O O Ca Be Be O Be O Ca Be Be O O", "tags": "1011110101001111001100110100100110001000100101010101011100000001010010011121111122212121112221212222221212111222111122121121111121221222222211121111111111111111", "positions_angstrom": [[0.89, 1.687, 10.111], [8.316, 8.392, 5.519], [2.767, 5.17, 11.991], [0.493, -0.085, 15.064], [1.356, 2.043, 11.608], [10.128, 7.59, 12.187], [6.318, 6.711, 5.341], [4.481, 2.277, 11.667], [1.421, 1.264, 5.595], [6.046, 9.393, 10.395], [6.534, 1.057, 6.02], [5.37, 5.598, 6.032], [3.631, 9.87, 10.189], [4.285, 5.397, 9.826], [7.405, 9.039, 11.179], [0.371, 3.232, 12.114], [9.181, 1.003, 5.661], [1.27, 0.757, 8.892], [7.682, 10.072, 12.364], [8.255, 2.761, 12.474], [0.269, 9.429, 5.795], [5.67, 9.144, 5.827], [7.589, 7.479, 11.729], [3.168, 7.588, 8.834], [2.613, 5.385, 7.636], [5.063, 3.788, 11.652], [7.86, 4.992, 8.197], [8.038, 2.604, 7.377], [4.292, 5.229, 11.45], [3.978, 0.631, 5.796], [2.709, 4.539, 6.251], [9.288, 6.353, 9.922], [2.551, 8.705, 9.838], [3.137, 3.019, 6.549], [5.168, 0.045, 8.093], [8.206, 8.943, 8.42], [1.31, 9.662, 9.373], [0.126, 0.5, 6.178], [1.202, 4.577, 5.659], [2.591, 0.856, 7.965], [2.881, 2.478, 11.456], [9.595, 8.329, 7.841], [6.825, 8.054, 6.102], [2.237, 7.996, 11.25], [2.78, 1.459, 6.464], [5.139, 1.428, 10.43], [8.992, 4.563, 5.857], [9.036, 6.697, 11.464], [10.44, 6.802, 5.867], [4.69, 1.606, 13.106], [10.389, 5.257, 6.34], [1.572, 10.307, 13.89], [3.793, 6.082, 8.476], [1.304, 0.788, 12.639], [9.304, 3.743, 10.116], [7.114, 10.29, 13.897], [3.939, 5.173, 5.364], [8.042, 10.459, 7.854], [7.034, 8.044, 7.731], [0.086, 0.824, 7.791], [4.993, 6.322, 7.433], [9.786, 8.22, 6.226], [7.77, 4.099, 6.847], [8.493, 9.072, 9.994], [9.235, 4.966, 9.066], [5.031, -0.026, 9.712], [6.305, 4.276, 6.189], [5.329, 0.082, 6.47], [9.304, 3.685, 11.758], [7.97, 1.132, 6.742], [10.423, 5.112, 7.974], [3.099, -0.135, 14.493], [0.278, 4.889, 14.226], [9.459, 1.436, 16.382], [5.309, 6.665, 22.287], [9.419, 6.631, 18.692], [4.483, 3.149, 18.683], [9.397, 3.412, 18.691], [8.845, 6.619, 14.651], [4.402, 5.063, 16.466], [8.071, 1.413, 20.525], [1.351, 8.41, 21.913], [3.938, -0.339, 20.814], [6.474, 6.743, 17.879], [9.185, 3.163, 20.814], [8.463, 3.026, 17.063], [5.35, 4.908, 20.331], [9.433, 4.698, 16.475], [7.092, 1.324, 14.396], [9.319, 8.573, 16.709], [7.751, 6.659, 22.34], [2.499, -0.339, 22.338], [2.822, 4.912, 20.526], [1.461, 9.721, 17.66], [0.058, 6.663, 22.285], [3.014, 3.381, 14.922], [5.309, 3.161, 22.289], [0.101, 8.409, 20.328], [2.499, 3.161, 22.341], [1.351, 4.911, 21.913], [7.75, -0.34, 22.338], [6.603, 8.41, 21.915], [1.446, 6.698, 18.376], [1.351, 1.409, 21.914], [1.768, 1.686, 16.517], [0.099, 4.912, 20.327], [1.724, 4.522, 16.962], [0.127, 8.328, 18.215], [4.608, 1.489, 16.373], [2.822, 1.412, 20.525], [8.073, 8.41, 20.524], [8.071, 4.912, 20.523], [5.284, 8.26, 18.154], [8.153, 9.52, 14.864], [4.026, 6.547, 18.618], [6.498, 3.693, 17.0], [7.75, 3.162, 22.341], [5.349, 1.403, 20.332], [2.693, 6.484, 16.773], [0.099, 1.402, 20.329], [5.454, 5.066, 18.208], [9.259, 9.947, 18.704], [6.602, 1.409, 21.916], [5.461, 1.433, 18.245], [5.006, 3.342, 15.527], [0.099, 5.105, 18.214], [3.011, -0.106, 16.817], [2.108, 4.805, 13.821], [3.936, 3.162, 20.818], [8.264, -0.228, 17.027], [2.499, 6.66, 22.339], [5.35, 8.409, 20.331], [7.399, 1.494, 17.917], [9.188, -0.338, 20.812], [6.602, 4.911, 21.916], [2.822, 8.411, 20.524], [0.059, 3.163, 22.283], [3.937, 6.663, 20.815], [5.309, -0.338, 22.287], [0.058, -0.339, 22.285], [6.399, 3.816, 14.212], [9.976, 8.198, 14.892], [4.11, -0.159, 18.563], [9.188, 6.662, 20.812], [1.337, 8.753, 13.482], [2.112, 3.176, 16.272], [2.919, 6.355, 14.653], [0.885, 7.362, 16.012], [5.568, 9.693, 13.894], [6.955, 5.887, 13.534], [7.23, 2.623, 13.592], [0.42, 1.053, 16.138], [5.066, 6.354, 12.307], [9.71, 5.422, 15.136], [8.852, 5.234, 12.187], [3.756, 7.934, 13.288], [1.022, 8.109, 12.115], [4.52, 0.335, 13.914], [3.796, 8.382, 16.681], [6.39, 9.741, 17.444]]}, "run_times": ["melt and quench of 2 cells with the learned potential PET-MAD, 64 runs (160 atoms): 3,147 to 11,234 s each on 4 vCPUs (AMD EPYC, Intel Xeon).", "r²SCAN relaxation, 128 runs (160 atoms): 100 to 1,109 s each on 16 vCPUs (AMD EPYC, Intel Xeon).", "HSE06 single point, 4 runs (160 atoms): 388 to 697 s each on 16 vCPUs (AMD EPYC, Intel Xeon)."]}